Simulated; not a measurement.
{"formula": "LaMoO5", "space_group": "P2_1/c", "property": "a calculation that gave no result", "of": {"calculation": "the study of a defect", "settings": {"put": "vacancy", "on": "La", "light": true}}, "method": {"name": "the study of a defect, for the crystal as relaxed in r²SCAN", "program": "VASP 6.6.1"}, "notes": ["The remaining notes are on the crystal's structure and ground state.", "The gap in r²SCAN is typically 20 to 30% too narrow, by our tests."], "structure": {"cell": {"a": 5.417, "b": 13.11, "c": 7.163, "beta": 115.57}, "sites": [["La", "4e", 0.1591, 0.0686, 0.2844], ["Mo", "4e", 0.4157, 0.1329, 0.8544], ["O", "4e", 0.0466, 0.5516, 0.9859], ["O", "4e", 0.2142, 0.0564, 0.9497], ["O", "4e", 0.2844, 0.6601, 0.4278], ["O", "4e", 0.2613, 0.2495, 0.2577], ["O", "4e", 0.4842, 0.5749, 0.8299]], "relaxed_in": "r²SCAN", "starting_structure": "a calculated one from the Alexandria database"}, "ground_state": {"method": "r²SCAN", "program": "our DFT code", "energy_above_hull_meV_per_atom": 59, "magnetic_order": "none"}, "notes_on_the_results": {"notes": ["Its levels aren't settled, since at a charge of +1 and −1 a run didn't finish or didn't settle."]}, "run_times": {"this_calculation": ["Our DFT code, r²SCAN single point (28 atoms, 24 k-points): 29 s on 4 vCPUs (Intel Xeon Platinum 8488C).", "Our DFT code, HSE06 single point (28 atoms, 24 k-points): 2.8 min on 32 vCPUs (Intel Xeon).", "Our DFT code, r²SCAN single point with band energies (28 atoms, 48 k-points, bands at 4 k-points): 32 s on 4 vCPUs (Intel Xeon 6975P-C).", "Our DFT code, r²SCAN DFPT Γ-point phonons, permittivity and Born charges with their ground state (28 atoms, 40 k-points, further k-points of its own for the field's response): 2.0 min on 16 vCPUs (AMD EPYC).", "pydefect, finite-size charge corrections, 3 runs: 3 s each on 4 vCPUs (AMD EPYC), summing to 9 s."]}}